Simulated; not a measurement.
{"formula": "La2Sn2O7", "space_group": "Fd-3m", "property": "vacancy", "of": {"defect": "O vacancy", "site": ["O", "48f", 0.4201, 0.125, 0.125], "charge": 0}, "method": {"name": "r²SCAN supercell, relaxed in a fixed cell", "program": "dft", "known_error": "In 25 pure metals the vacancy's energy was 0.3 eV from the measured one on average and up to 1.1 eV off, and O's in twelve oxides 0.8 eV and up to 1.9; no alloy or metallic compound was checked, and of magnetic compounds only two oxides, whose O vacancies were 0.3 and 0.9 eV too high."}, "notes": ["It is in a supercell of 88 atoms that repeats every 10.7 Å.", "In the compound the chemical potential of O is at most its element's, and wherever it is lower, the vacancy costs less by as much.", "Only the neutral defect was calculated, though in a crystal with a gap a charged one may cost less.", "An element's sites are numbered in the order in which the structure lists them.", "The values leave out spin–orbit coupling.", "The remaining notes are on the crystal's structure and ground state.", "The gap in r²SCAN is typically 20 to 30% too narrow, by our tests."], "values": {"formation_energy_with_its_atom_put_in_its_element_eV": 4.77, "the_same_with_no_atom_moved_eV": 5.23, "element_as": "O₂ molecules", "change_of_net_moment_muB": 0.0}, "structure": {"origin_choice": 2, "cell": {"a": 10.728}, "sites": [["La", "16c", 0, 0, 0], ["Sn", "16d", 0.5, 0.5, 0.5], ["O", "8a", 0.125, 0.125, 0.125], ["O", "48f", 0.4201, 0.125, 0.125]], "relaxed_in": "r²SCAN", "starting_structure": "a calculated one from the Materials Project"}, "ground_state": {"method": "r²SCAN", "program": "dft", "energy_above_hull_meV_per_atom": 0, "magnetic_order": "none"}, "notes_on_the_results": {"notes": ["Of the sites that DFT relaxed, the cheapest is O2.", "Relaxing moves the nearest atoms: 2 Sn by 0.16 Å inwards on average.", "The crystal's gap in r²SCAN is 3.52 eV, and the vacancy leaves 2.0 electrons in it, about 1.6 eV above the valence band.", "A learned potential (PET-OMat) gave DFT its first guess. It also pushed the atoms around this vacancy to look for other minima, and the lowest that it reached in that way led DFT to the same energy as another starting structure. A further site was relaxed only with that potential, which puts O1 higher, though it can misrank them."]}, "run_times": {"this_property": ["The learned potential PET-OMat, relaxations of a supercell with a vacancy (87 atoms, 2 defect positions): 57 s on 16 vCPUs (AMD EPYC).", "r²SCAN relaxation in a fixed cell, 3 runs (4 k-points): from 94 s to 4.0 min (both of those: 87 atoms, 7 steps) on 16 vCPUs (AMD EPYC), summing to 7.5 min.", "r²SCAN single point, 5 runs (87 atoms): from 38 s (4 k-points, spin-polarised) to 1.8 min (3×3×3 k-mesh) on 16 vCPUs, summing to 5.2 min.", "r²SCAN single point, 3 runs: from 6 s (22 atoms, 16 k-points) to 83 s (87 atoms, 4 k-points) on 4 vCPUs (AMD EPYC), summing to 1.7 min.", "Together these used 3.8 vCPU-hours.", "Its runs, timed or not, include those on the perfect crystal, but not any shared ones behind its element's energy."]}}